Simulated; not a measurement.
{"series": "Exchange of hydroxide, oxide or water for H₃PO₄, to give W(VI) with 2 × phosphate, at a net charge of q", "what_changes": "the net charge q, by protons", "about": "These values are gathered from the members' own records, and the series may have further members that aren't given here. A pair of members is compared in the methods that have both. The methods disagree on it if two put it in opposite orders, each by more than any stated margin, and it's otherwise too close to tell if one is within that margin. Signs are counted likewise. A percentage is null where the mean size is within the margin. Agreement between methods doesn't show that they're right.", "quantities": [{"quantity": "log₁₀ K of exchange, with 12 outer waters", "methods_and_checks": ["Single points in def2-TZVPD and SMD water, with any CCSD(T) in a local approximation (DLPNO) and near its basis limit, on B3LYP-D4's structures and vibrations of the lowest forms that a learned potential proposed, at 25 °C. Any CCSD(T) has ωB97M-V's outer waters. All methods share their arrangements, which scatter by about 6 kJ/mol a solute, so small differences between members may be chance. We found too few measured constants of this sort to check it. As a rough guide, this is the check of our binding constants. Against 553 binding constants that were measured, or follow from measured constants, ωB97M-V's values with 12 outer waters were 2.5 powers of ten off on average (50% of their mean size), with a mean error of +1.8.", {"for": ["q = −1", "q = −2"], "about": "The local approximation can err more for a metal's oxo ions than for other species. On seven such reactions it was within 0.04 eV of canonical CCSD(T) for four, and off by 1.0, 2.2 and 2.3 powers of ten for the rest, the last being for HMnO₄'s pKa with no outer waters, which it puts at −2.0 against the canonical −4.3 (about 50% off)."}], "members": [{"member": "q = 0", "note": "[WO₂(H₂PO₄)(OH)(H₂O)₂] + H₃PO₄ ⇌ [WO(H₂PO₄)₂(OH)₂(H₂O)] + H₂O.", "ωB97M-V": 1.0, "PBE0-D3(BJ)": 1.3, "r²SCAN-D4": 0.2}, {"member": "q = −1", "note": "[WO₂(HPO₄)(OH)(H₂O)₂]⁻ + H₃PO₄ ⇌ [WO₂(H₂PO₄)₂(OH)(H₂O)]⁻ + H₂O.", "ωB97M-V": -1.2, "PBE0-D3(BJ)": -1.8, "r²SCAN-D4": -3.1, "CCSD(T)": -1.4}, {"member": "q = −2", "note": "[WO₂(HPO₄)(OH)₂(H₂O)]²⁻ + H₃PO₄ ⇌ [WO₂(HPO₄)(H₂PO₄)(OH)(H₂O)]²⁻ + H₂O.", "ωB97M-V": 3.0, "PBE0-D3(BJ)": 2.8, "r²SCAN-D4": 1.6, "CCSD(T)": 3.7}], "agreement": {"margin": 0.5, "all methods": {"on_each_member's_sign": {"agree": 2, "disagree": 0, "too_close_to_tell": 1}, "on_each_pair's_order": {"agree": 3, "disagree": 0}}, "PBE0-D3(BJ) against ωB97M-V": {"on_each_member's_sign": {"agree": 3, "disagree": 0}, "on_each_pair's_order": {"agree": 3, "disagree": 0}, "mean_difference": -0.167, "mean_absolute_difference_as_percent_of_the_mean_size": 21.2, "mean_absolute_difference_in_changes_between_members_as_percent_of_their_mean_size": 21.4}, "r²SCAN-D4 against ωB97M-V": {"on_each_member's_sign": {"agree": 2, "disagree": 0, "too_close_to_tell": 1}, "on_each_pair's_order": {"agree": 3, "disagree": 0}, "mean_difference": -1.37, "mean_absolute_difference_as_percent_of_the_mean_size": 78.8, "mean_absolute_difference_in_changes_between_members_as_percent_of_their_mean_size": 26.2}, "CCSD(T) against ωB97M-V": {"on_each_member's_sign": {"agree": 2, "disagree": 0}, "on_each_pair's_order": {"agree": 1, "disagree": 0}, "mean_difference": 0.25, "mean_absolute_difference_as_percent_of_the_mean_size": 21.4, "mean_absolute_difference_in_changes_between_members_as_percent_of_their_mean_size": 21.4}}}, {"quantity": "log₁₀ K of exchange, with no outer waters", "methods_and_checks": ["Single points in def2-TZVPD and SMD water, with any CCSD(T) in a local approximation (DLPNO) and near its basis limit, on B3LYP-D4's structures and vibrations of the lowest forms that a learned potential proposed, at 25 °C. Each species' form was chosen by ωB97M-V, allowing for outer waters, and so needn't be its lowest without them, or in another method. We found too few measured constants of this sort to check it. As a rough guide, this is the check of our binding constants. Against 553 binding constants that were measured, or follow from measured constants, ωB97M-V's values with no outer waters were 9.3 powers of ten off on average (185% of their mean size), with a mean error of +9.3.", {"for": ["q = −1", "q = −2"], "about": "The local approximation can err more for a metal's oxo ions than for other species. On seven such reactions it was within 0.04 eV of canonical CCSD(T) for four, and off by 1.0, 2.2 and 2.3 powers of ten for the rest, the last being for HMnO₄'s pKa with no outer waters, which it puts at −2.0 against the canonical −4.3 (about 50% off)."}], "members": [{"member": "q = 0", "note": "[WO₂(H₂PO₄)(OH)(H₂O)₂] + H₃PO₄ ⇌ [WO(H₂PO₄)₂(OH)₂(H₂O)] + H₂O.", "ωB97M-V": 2.4, "PBE0-D3(BJ)": 4.1, "r²SCAN-D4": 3.9, "LC-ωPBE-D3(BJ)": 3.9}, {"member": "q = −1", "note": "[WO₂(HPO₄)(OH)(H₂O)₂]⁻ + H₃PO₄ ⇌ [WO₂(H₂PO₄)₂(OH)(H₂O)]⁻ + H₂O.", "ωB97M-V": 6.9, "PBE0-D3(BJ)": 7.3, "r²SCAN-D4": 6.6, "LC-ωPBE-D3(BJ)": 7.8, "CCSD(T)": 6.7}, {"member": "q = −2", "note": "[WO₂(HPO₄)(OH)₂(H₂O)]²⁻ + H₃PO₄ ⇌ [WO₂(HPO₄)(H₂PO₄)(OH)(H₂O)]²⁻ + H₂O.", "ωB97M-V": 9.3, "PBE0-D3(BJ)": 10.1, "r²SCAN-D4": 9.8, "LC-ωPBE-D3(BJ)": 10.2, "CCSD(T)": 10.0}], "agreement": {"margin": 0.5, "all methods": {"on_each_member's_sign": {"agree": 3, "disagree": 0}, "on_each_pair's_order": {"agree": 3, "disagree": 0}}, "PBE0-D3(BJ) against ωB97M-V": {"on_each_member's_sign": {"agree": 3, "disagree": 0}, "on_each_pair's_order": {"agree": 3, "disagree": 0}, "mean_difference": 0.967, "mean_absolute_difference_as_percent_of_the_mean_size": 15.6, "mean_absolute_difference_in_changes_between_members_as_percent_of_their_mean_size": 18.8}, "r²SCAN-D4 against ωB97M-V": {"on_each_member's_sign": {"agree": 3, "disagree": 0}, "on_each_pair's_order": {"agree": 3, "disagree": 0}, "mean_difference": 0.567, "mean_absolute_difference_as_percent_of_the_mean_size": 12.4, "mean_absolute_difference_in_changes_between_members_as_percent_of_their_mean_size": 26.1}, "LC-ωPBE-D3(BJ) against ωB97M-V": {"on_each_member's_sign": {"agree": 3, "disagree": 0}, "on_each_pair's_order": {"agree": 3, "disagree": 0}, "mean_difference": 1.1, "mean_absolute_difference_as_percent_of_the_mean_size": 17.7, "mean_absolute_difference_in_changes_between_members_as_percent_of_their_mean_size": 8.7}, "CCSD(T) against ωB97M-V": {"on_each_member's_sign": {"agree": 2, "disagree": 0}, "on_each_pair's_order": {"agree": 1, "disagree": 0}, "mean_difference": 0.25, "mean_absolute_difference_as_percent_of_the_mean_size": 5.6, "mean_absolute_difference_in_changes_between_members_as_percent_of_their_mean_size": 37.5}}}, {"quantity": "the product's shortest bond from the centre to that ligand, in Å", "methods_and_checks": ["B3LYP-D4 in C-PCM water, with no outer waters. Each species' form was chosen by ωB97M-V, allowing for outer waters, and so needn't be its lowest without them, or in another method."], "members": [{"member": "q = 0", "note": "In [WO(H₂PO₄)₂(OH)₂(H₂O)].", "B3LYP-D4": 1.977}, {"member": "q = −1", "note": "In [WO₂(H₂PO₄)₂(OH)(H₂O)]⁻.", "B3LYP-D4": 2.029}, {"member": "q = −2", "note": "In [WO₂(HPO₄)(H₂PO₄)(OH)(H₂O)]²⁻.", "B3LYP-D4": 1.99}]}]}